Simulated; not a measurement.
{"material": "amorphous Co₈₄B₈Ta₄Zr₄", "nominal_atomic_percent": {"B": 8.0, "Co": 84.0, "Ta": 4.0, "Zr": 4.0}, "how_its_cells_were_made": "The learned potential PET-OMat-S 1.0 cooled 4 melts of about 100 atoms (starting temperature 2600 to 2800 K) at 72 to 77 K/ps, with its pressure corrected to DFT's, to 45% of their starting temperature, and then to 300 K in a few ps. VASP, in r²SCAN at one k-point, with collinear spin from a ferromagnetic start, then relaxed each glass's atoms and volume at 0 K. So fast a quench leaves more disorder than a real glass has, and the composition may really crystallise or unmix.", "cell": "Number 3 of 4. One cell's values scatter about the glass's.", "atoms_in_the_cell": {"B": 8, "Co": 84, "Ta": 4, "Zr": 4}, "structure": {"method": "A learned potential's quench, relaxed in r²SCAN by VASP.", "cubic_cell_side_angstrom": 10.386, "positions_angstrom": {"B": [[7.62, 3.97, 7.4], [3.38, 2.89, 4.02], [6.12, 3.92, 9.99], [4.64, 8.13, 5.13], [7.83, 9.33, 9.83], [0.1, 2.97, 1.32], [1.07, 0.57, 8.1], [7.72, 1.77, 4.58]], "Co": [[1.45, 9.0, 8.04], [1.34, 5.65, 3.43], [4.54, 7.92, 0.29], [6.64, 5.07, 5.86], [3.56, 9.72, 1.18], [1.88, 1.37, 4.43], [9.81, 9.79, 9.45], [2.39, 3.49, 5.74], [8.02, 7.02, 5.52], [2.06, 5.06, 1.28], [4.14, 1.74, 5.63], [3.44, 4.94, 4.05], [8.54, 7.42, 9.67], [9.25, 8.89, 1.26], [9.68, 1.09, 5.05], [1.56, 3.39, 2.97], [3.98, 1.06, 3.09], [4.63, 3.89, 6.04], [7.46, 6.3, 7.85], [9.94, 5.71, 8.51], [5.92, 7.55, 6.55], [8.56, 7.8, 3.23], [3.45, 8.4, 6.77], [1.18, 9.3, 1.31], [4.7, 6.76, 8.33], [9.3, 4.31, 2.52], [8.08, 10.3, 3.28], [6.0, 2.23, 0.68], [9.91, 7.78, 7.44], [5.76, 10.28, 10.08], [4.07, 3.87, 10.07], [8.07, 4.76, 9.57], [2.97, 0.39, 7.2], [6.87, 4.29, 1.47], [0.62, 7.95, 3.61], [6.19, 6.1, 10.06], [3.8, 1.45, 0.38], [6.26, 8.35, 8.91], [7.49, 2.11, 2.6], [7.68, 0.28, 5.96], [4.68, 8.6, 3.01], [1.82, 2.81, 0.39], [9.82, 2.08, 3.04], [0.68, 3.98, 7.32], [2.41, 6.76, 8.08], [6.61, 8.82, 4.52], [8.55, 2.85, 0.66], [5.82, 4.51, 8.11], [0.92, 1.79, 6.55], [5.51, 6.51, 4.32], [9.55, 5.86, 4.23], [3.88, 9.94, 4.99], [10.17, 4.77, 0.34], [3.37, 6.07, 10.07], [1.86, 1.18, 2.03], [7.86, 8.73, 7.24], [10.3, 6.63, 1.86], [9.71, 0.01, 7.22], [3.77, 3.26, 2.02], [2.33, 2.42, 8.45], [8.14, 6.23, 1.24], [5.89, 0.3, 2.08], [1.86, 0.31, 9.91], [2.42, 9.56, 3.25], [4.04, 6.14, 6.14], [9.24, 8.97, 5.18], [2.57, 7.41, 1.93], [7.87, 0.57, 0.62], [8.98, 2.53, 6.81], [5.5, 10.0, 6.82], [1.59, 4.64, 9.32], [7.56, 0.43, 8.37], [7.36, 5.64, 3.41], [7.44, 2.62, 8.92], [6.59, 2.49, 6.32], [0.18, 3.59, 4.92], [2.95, 7.41, 4.31], [9.09, 5.06, 6.45], [8.24, 3.67, 4.63], [3.31, 4.55, 7.81], [5.95, 0.76, 4.42], [0.06, 10.15, 3.22], [3.77, 9.37, 9.0], [10.17, 0.9, 0.98]], "Ta": [[6.72, 8.4, 1.44], [1.28, 9.55, 5.64], [5.76, 3.35, 3.83], [10.11, 2.25, 9.11]], "Zr": [[1.2, 6.26, 5.97], [0.92, 7.43, 10.02], [4.94, 1.9, 8.37], [4.77, 5.82, 1.96]]}}, "density": {"method": "The volume that VASP's r²SCAN gave after the learned potential's quench.", "known_error": "Against 31 measured amorphous metals it was 3% high on average, and its root-mean-square error in a change was 9%.", "g_per_cm3": 9.08}}